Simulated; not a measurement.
{"formula": "PbCeAg2Cl8", "space_group": "P2/m", "property": "electric field gradients and quadrupole couplings", "method": {"name": "r²SCAN+rVV10", "program": "dft", "known_error": "In our tests on 74 crystals, 83 quadrupole couplings of various elements lay typically 10% from the measured ones, and within 25% four times in five, though small ones can be far off."}, "notes": ["The gradients are for atoms at rest. Vzz is the tensor's principal value of largest size. A coupling is the size of eQVzz/h, for the isotope's tabulated quadrupole moment Q (Stone, IAEA, INDC(NDS)-0833, 2021). A site's number counts its element's sites in the structure's order.", "Spin–orbit coupling is left out, which can move the gradients at and beside Pb and Ce. In our tests it moved some heavy elements' by next to nothing, and Bi's in Bi₂Se₃ by over half.", "We haven't compared a gradient at Pb with measurement, so the known error doesn't cover it.", "The remaining notes are on the crystal's structure and ground state.", "r²SCAN+rVV10 puts Cu's and Ag's filled d levels too high, so such a compound's gap is typically 1 to 2 eV too narrow, and can close."], "structure": {"cell": {"a": 6.16, "b": 8.361, "c": 6.378, "beta": 91.68}, "sites": [["Ag", "2i", 0, 0.2444, 0], ["Pb", "1g", 0.5, 0, 0.5], ["Ce", "1h", 0.5, 0.5, 0.5], ["Cl", "2m", 0.2352, 0, 0.1399], ["Cl", "2n", 0.2383, 0.5, 0.1644], ["Cl", "4o", 0.2563, 0.271, 0.6585]], "relaxed_in": "r²SCAN+rVV10", "starting_structure": "a calculated one from the Alexandria database"}, "values": {"sites": {"Ag": {"Vzz_1e21_V_per_m2": 3.38, "asymmetry": 0.42}, "Pb": {"Vzz_1e21_V_per_m2": -26.9, "asymmetry": 0.42}, "Ce": {"Vzz_1e21_V_per_m2": null}, "Cl1": {"Vzz_1e21_V_per_m2": -7.92, "asymmetry": 0.15, "Vzz_axis": "at 80° to its shortest bond (to Ag)", "isotope": "35Cl", "quadrupole_coupling_size_MHz": 15.7, "highest_NQR_line_MHz": 7.85}, "Cl2": {"Vzz_1e21_V_per_m2": -6.05, "asymmetry": 0.46, "Vzz_axis": "at 82° to its shortest bond (to Ce)", "isotope": "35Cl", "quadrupole_coupling_size_MHz": 12.0, "highest_NQR_line_MHz": 6.18}, "Cl3": {"Vzz_1e21_V_per_m2": -6.64, "asymmetry": 0.42, "Vzz_axis": "at 83° to its shortest bond (to Ce)", "isotope": "35Cl", "quadrupole_coupling_size_MHz": 13.1, "highest_NQR_line_MHz": 6.75}}}, "ground_state": {"method": "r²SCAN+rVV10", "program": "dft", "energy_above_hull_meV_per_atom": 53, "magnetic_order": "none"}, "notes_on_the_results": {"notes": ["In 10²¹ V/m², Vzz comes out as +4.49 (asymmetry 0.27) at Ce. That isn't given as a value, since the f shell may be partly filled, and this calculation can't be relied on for which of its orbitals are filled.", "By Löwdin's projections, Cl1's p orbital along the axis of Vzz holds 1.95 electrons, and the two across it 1.81 each on average; Cl2's p orbital along the axis of Vzz holds 1.87 electrons, and the two across it 1.78 each on average; Cl3's p orbital along the axis of Vzz holds 1.88 electrons, and the two across it 1.75 each on average. These counts move charge from anions to cations, so they compare only between sites with like neighbours, and to about 0.03 electron. In our tests an imbalance of under 0.2 electron followed the gradient poorly.", "The remaining notes are on the crystal's structure and ground state.", "The crystal's relaxation began in space group P-1 with 12 atoms in the primitive cell, and ended within 0.03 Å of the higher symmetry of space group P2/m."]}, "run_times": {"this_property": ["r²SCAN+rVV10 single point with electric field gradients (12 atoms, 108 k-points): 28 s on 16 vCPUs (Intel Xeon).", "r²SCAN+rVV10 single point (12 atoms, 108 k-points): 15 s on 16 vCPUs (AMD EPYC).", "Together these used 11 vCPU-minutes."]}}